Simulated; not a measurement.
{"formula": "Al2(CN2)3", "space_group": "R-3c", "property": "point defect", "of": {"defect": "Be on Al's site"}, "method": {"name": "r²SCAN supercell at one k-point, searched from several starting structures in PBEsol, corrected for its size, and set against HSE06's band edges", "program": "VASP 6.6.1, with our DFT code for the band edges and the permittivity, and pydefect 0.10.1 for the correction", "known_error": "Twenty-four acceptors' levels were 0.26 eV from measured ones on average, and mostly too deep, and localised holes were up to 0.8 eV too deep; formation energies were 0.5 eV off for Schottky and Frenkel pairs, nearly all in halides, and a like calculation of neutral oxygen vacancies was 0.8 eV off."}, "notes": ["Charges from +1 to −1 were calculated, in a supercell of 88 atoms whose images lie 10.9 Å apart. There, at one mean-value k-point, away from Γ, VASP relaxed twelve defect structures with PBEsol, and then, with r²SCAN, the best at each charge that the defect held. A relaxation stops, often at its first step in the second functional, once it is predicted to gain under 4 meV more in the first or 8 meV in the second, and that gain is counted. One that runs out of steps may have up to 50 meV left. The size correction (after Kumagai and Oba) uses a static permittivity of 5.9 to 14.1 by axis.", "The remaining notes are on the crystal's structure and ground state.", "The gap in r²SCAN is typically 20 to 30% too narrow, by our tests."], "caution": "Some of these results are doubtful; see the notes after them.", "values": {"host_band_gap_eV": 4.17, "stable_charges": [0, -1], "further_charges_may_be_stable": true, "transition_levels": [{"charges": "0/-1", "above_valence_band_eV": 1.43, "below_conduction_band_eV": 2.74, "kind": "hole localised at the defect"}], "formation_energy_with_fermi_level_at_valence_band_top_eV": {"0": 2.4, "-1": 3.84}, "formation_energy_with_fermi_level_in_mid_gap_eV": 1.75, "growth_for_these_energies": {"chemical_potentials_from_elements_at_0_K_eV": {"Be": -2.38, "Al": -3.26}, "in_equilibrium_with": ["the phases into which the crystal would decompose, in its place", "elemental C", "solid AlN from the Materials Project", "solid BeCN₂ from our own calculations"]}, "unpaired_electrons": {"0": 1, "-1": 0}, "capture_of_a_carrier": {"charge_before": 0, "captures": "electron", "zero_phonon_line_eV": 2.74, "relaxation_energy_eV": 0.77, "mean_phonon_energy_meV": 83, "huang_rhys_factor": null, "classical_barrier_to_nonradiative_capture_eV": 1.27, "emission_peak_if_radiative_eV": 1.98, "emission_width_at_300_K_eV": 0.62}}, "structure": {"cell": {"a": 5.429, "c": 27.472}, "sites": [["Al", "12c", 0, 0, 0.1652], ["C", "18e", 0.3137, 0, 0.25], ["N", "36f", 0.001, 0.3874, 0.54]], "relaxed_in": "r²SCAN", "starting_structure": "a calculated one from the Alexandria database"}, "ground_state": {"method": "r²SCAN", "program": "our DFT code", "energy_above_hull_meV_per_atom": 70, "magnetic_order": "none"}, "notes_on_the_results": {"notes": ["Aligned by the mean electrostatic potential, HSE06's valence-band top lies 0.54 eV below r²SCAN's, and its conduction-band bottom 0.23 eV above r²SCAN's, whose gap is 3.41 eV with the supercell's settings. Unless it is said below, a deep level stays put while those edges move, so its depth changes by that edge's shift.", "At the level (0/−1) the hole is localised on and around one N (one with 1 Al, 1 Be and 1 C neighbours). Its energy is taken from the orbital that it empties, in the distorted cell with that orbital filled, since r²SCAN would spread it out, and moves with the valence-band top from r²SCAN to HSE06. It isn't known whether the defect can turn positive, since no starting structure put a second hole into the first one's distortion.", "At a charge of −1, it has 4 N at 1.74 to 2.08 Å, where Al had 6 N at 1.98 to 2.04 Å (of which 2 N are now 2.42 to 2.64 Å away), and lies 0.4 Å off the site. At a charge of 0 the defect has the localised hole. 37% of its orbital is on one N, with 43% in all on two more N nearby. The first N's bond to C, of 1.22 Å, shortens by 0.02 Å, its bond to Al, of 1.95 Å, shortens by 0.01 Å, and its bond to Be, of 2.08 Å, lengthens by 0.81 Å. The N moves 0.57 Å relative to those neighbours.", "By these energies the crystal can't form from N₂ at 1000 K and 1 bar (−1.03 eV for N), so, of the growths that its competing phases allow, the one that needs the least of that gas is taken, whether or not it is the best. These energies put the crystal 64 meV per atom above its competing phases of other formulas, so it is taken as level with them, which narrows the chemical potentials' range or fixes them.", "At a charge of 0 the defect can capture an electron from the conduction-band bottom, which frees 2.74 eV. The atoms then move, by 4.0 amu^½ Å in mass-weighted distance, and give 0.77 eV to phonons, so the emission peaks at 1.98 eV. Of that relaxation, 0.37 eV is the correction for the cell's size, mostly for the ions' polarisation beyond it. The motion and its forces are only those within the cell. By the forces that set off that motion, the phonons' mean energy is 83 meV, and so the Huang–Rhys factor is 9.2. That makes the band 0.60 eV wide at half its height in the cold, and 0.62 eV at 300 K. The two states' parabolas cross 1.3 eV up, which is the classical barrier to capture without light. Any error in HSE06's gap passes into these energies. Stiff modes rule the phonons' mean energy, and far softer ones the atoms' motion, so that Huang–Rhys factor can't be trusted. The electron is taken from its band's edge, though by this method it first traps itself in this crystal, by perhaps 0.15 eV, which would lower the zero-phonon line by as much. In our tests in GaN, this method's emission peaks were 0.15 to 0.9 eV too low.", "By this method a hole also traps itself in the perfect crystal, by perhaps 0.24 eV, so no more than the rest of its depth binds it to the defect.", "With the Fermi level less than 0.34 eV below the conduction-band bottom its energy is below zero, so it would form until it had pushed the Fermi level back. No growth is in equilibrium with so unstable a crystal. Its own atoms' chemical potentials are on average 0.06 eV higher than those that are used, and one element's may be many times that, which would shift the formation energies, but not the levels.", "Only the nearest neighbours are listed, so longer bonds may be left out. HSE06 often makes so wide a gap too narrow, by a few tenths of an eV or, in the widest, by over 2 eV, so levels may lie further from one edge or both than is given, and one just inside the true gap may be missed. The edges' error also passes into the formation energies of charged states, and of those with a shallow or localised carrier."]}, "run_times": {"this_property": ["Our DFT code, r²SCAN single point (22 atoms, 49 k-points): 4 s on 4 vCPUs (AMD EPYC 9R45).", "Our DFT code, HSE06 single point with band energies (22 atoms, 25 k-points, bands at 2 k-points): 28 s on 16 vCPUs (AMD EPYC).", "Our DFT code, r²SCAN single point with band energies (22 atoms, 108 k-points, bands at 4 k-points): 8 s on 4 vCPUs (AMD EPYC).", "Our DFT code, r²SCAN DFPT Γ-point phonons, permittivity and Born charges with their ground state (22 atoms, 49 k-points, further k-points of its own for the field's response): 25 s on 16 vCPUs (AMD EPYC).", "pydefect, finite-size charge corrections, 24 runs: 2 to 3 s each on 4 vCPUs (AMD EPYC), summing to 59 s.", "Its runs, timed or not, include those on the perfect crystal, and any on an element, but not those behind its hull of competing phases."]}}